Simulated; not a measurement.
{"formula": "V2GeC", "space_group": "P6_3/mmc", "property": "relaxed structure and ground state", "method": {"name": "OFR2", "program": "VASP 6.6.1", "in_general": "The crystal is relaxed with density functional theory in VASP, a plane-wave PAW code, using OFR2, a meta-GGA functional that takes the density's Laplacian in place of the orbitals' kinetic energy, with spin. DFT starts from a learned potential's guess (PET-MAD or PET-OMat) where that lies near the starting structure, and from the starting structure too where the guess goes far. A few collinear magnetic orders are tried wherever a moment survives, and the relaxation keeps the starting symmetry unless such an order lowers it. All this is at 0 K, for perfectly ordered crystals, without zero-point energy, spin–orbit coupling, a Hubbard U or long-range dispersion forces. VASP gives the energies, forces and stresses, and our own optimiser moves the atoms and the cell, with the stress corrected for the finite cutoff. In our tests 14 of 17 magnets with up to four atoms gave a result, for 4 to 38 core-hours each, and most larger ones hadn't after three hours on 16 CPUs. Its stress missed its energy's slope by enough to move the volumes of elemental H, Mn and Fe by 4 to 5%, and its forces on Zr were noisy by up to 0.08 eV/Å. Two elements that it doesn't take here converged in it to energies that seem too low by over 0.1 eV per atom, and a compound could do the same.", "caveats": ["In our tests this functional took one or more elements, which it isn't run on, to energies that seem too low by over 0.1 eV per atom. A compound could do the same."]}, "structure": {"cell": {"a": 2.998, "c": 11.967}, "sites": [["V", "4f", "1/3", "2/3", 0.5894], ["Ge", "2c", "1/3", "2/3", 0.25], ["C", "2a", 0, 0, 0]], "relaxed_in": "OFR2", "starting_structure": "a calculated one from the Materials Project", "before_relaxation": {"space_group": "P6_3/mmc", "cell": {"a": 3.005, "c": 12.024}, "sites": [["V", "4f", "1/3", "2/3", 0.5892], ["Ge", "2c", "1/3", "2/3", 0.25], ["C", "2a", 0, 0, 0]]}}, "values": {"volume_Å3_per_atom": 11.64, "density_g_per_cm3": 6.65, "formation_energy_eV_per_atom": -0.552, "band_gap_eV": 0.0, "magnetic_order": "none"}, "notes_on_the_results": {"notes": ["Relaxed V₂GeC: space group P6_3/mmc, 8 atoms in the primitive cell, 11.64 Å³ per atom, 6.65 g/cm³", "Neighbours: V has 3 C at 2.03 Å, 3 Ge at 2.59 Å and 9 V (3 at 2.75 and 6 at 3.00 Å). Ge has 6 V at 2.59 Å and 6 Ge at 3.00 Å [distorted anticuboctahedron]. C has 6 V at 2.03 Å [CV₆ octahedron, angles 85 to 95°].", "Formation energy: −0.552 eV per atom, from bcc V (space group Im-3m), Ge (space group Fd-3m) and graphite (space group P6_3/mmc).", "Magnetism: no moments. No lower state came from starting with parallel or opposed spins.", "Band gap (OFR2): none, so it is a metal. The density of states at the Fermi level, averaged over about 0.1 eV, is 0.63 per eV per atom."]}, "run_times": {"this_calculation": ["VASP, OFR2 single point, 10 runs (8 atoms): from 85 s (363 k-points, light settings) to 4.2 min (363 k-points, spin-polarised, light settings) on 4 vCPUs, summing to 23 min.", "VASP, OFR2 single point, 2 runs (16 atoms, 162 k-points, spin-polarised, light settings): 5.8 to 9.5 min each on 16 vCPUs (AMD EPYC).", "The learned potential PET-OMat, finite-difference Hessian to precondition DFT's relaxation, 2 runs (8 atoms): 8 to 13 s each on 4 vCPUs.", "VASP, OFR2 relaxation, 2 runs (8 atoms): 3.5 min (300 k-points, 4 steps) and 3.6 min (676 k-points, 3 steps) on 16 vCPUs (AMD EPYC).", "VASP, OFR2 single point with band energies (8 atoms, 676 k-points, bands at 124 k-points): 2.3 min on 16 vCPUs (AMD EPYC).", "Together these used 8.1 vCPU-hours."]}}